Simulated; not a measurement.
{"material": "amorphous Ti₆₂Bi₃₈ oxide", "nominal_atomic_percent": {"Bi": 13.52, "O": 64.41, "Ti": 22.06}, "how_its_cells_were_made": "The learned potential PET-MAD-S 1.6 cooled 6 melts of about 103 atoms (starting temperature 3200 to 3900 K) at 71 to 87 K/ps, with its pressure corrected to DFT's, to 45% of their starting temperature, and then to 300 K in a few ps. VASP, in r²SCAN+rVV10 without spin, then relaxed each glass's atoms and volume at 0 K. Springs kept the hot anions from pairing. So fast a quench leaves more disorder than a real glass has, and the composition may really crystallise or unmix.", "cells": 6, "density": {"method": "The volume that VASP's r²SCAN+rVV10 gave after the learned potential's quench.", "known_error": "It was 4% from the measured density (root mean square) in 45 oxide glasses and dense films.", "g_per_cm3": 6.13}, "thermal_conductivity": {"method": "Calculated by the harmonic theory of Allen and Feldman, in r²SCAN+rVV10 without spin, by our plane-wave PAW DFT code. That relaxed each cell's atoms again at its volume, to 0.003 eV/Å, and found its force constants by perturbation theory, at 500 eV and Γ. They were interpolated to 4×4×4 wavevectors, with the long-ranged forces of the Born charges. A mode's diffusivity sums its couplings to the others by the heat flux, and we gave that sum's delta function a Gaussian's standard deviation of 1 to 1.1 meV, which is four spacings of the lower half of the modes. The modes have Bose–Einstein statistics, and the structure is frozen at every temperature. Anharmonicity, the long free paths of sound waves, any electrons' heat and a film's interfaces are left out.", "known_error": "It usually reads low, and it failed its check on films. For about 55 bulk oxide glasses at room temperature, it gave a median 0.8 of the measured value, and 0.65 to 1.1 for eight in ten. About a quarter of those were measured as diffusivities, which we multiplied by our own heat capacities. For 19 oxide and nitride films the median was 0.8 too, but that range was 0.5 to 1.6, and it predicted the changes between one laboratory's films no better than assuming none. In–Zn and In–Ga–Zn oxides read 0.45 to 0.75, and no oxide of Hf or Zr could be checked. Other temperatures are nearly unchecked, and the cold values can be much lower still, as Si₃N₄'s was at 100 K.", "numerical_tests": "In tests on three to fourteen oxide cells each, other k-points, a higher cutoff or HSE06 moved the value at 300 K by under 2%. Twice the atoms moved Al₂O₃'s by 2%, and SiO₂'s by −1 ± 8%. VASP's force constants, with our own sum, agreed within 3% in two cells.", "cautions": ["Some of these results are doubtful; see the notes after them."], "at_300_k_w_per_m_k": 0.808, "its_standard_error_over_the_cells": 0.01, "by_cell_at_300_k_w_per_m_k": {"1": 0.819, "2": 0.858, "3": 0.791, "4": 0.807, "5": 0.756, "6": 0.82}, "thermal_diffusivity_at_300_k_mm2_per_s": 0.339, "by_temperature_w_per_m_k": {"100 K": 0.369, "150 K": 0.534, "200 K": 0.657, "250 K": 0.745, "300 K": 0.808, "400 K": 0.888, "500 K": 0.933, "600 K": 0.959}, "notes_on_the_results": {"cautions": ["In cell 2, some interpolated modes away from Γ are imaginary, and are left out."]}}, "minimum_thermal_conductivity": {"method": "Cahill and Pohl's formula, for comparison, with the speeds of sound from Voigt's averages of VASP's r²SCAN+rVV10 elastic constants. For those a learned potential proposed how the ions follow a strain.", "known_error": "For about 75 oxides and nitrides, the value at 300 K was a median 1.0 times the measured one, and 0.7 to 1.6 for eight in ten. Such cells' Young's moduli average about a fifth under the measured ones, so the speeds are probably a tenth low.", "longitudinal_and_transverse_speeds_km_per_s": [4.41, 2.34], "at_300_k_w_per_m_k": 0.82, "at_high_temperature_w_per_m_k": 0.9}, "thermodynamics": {"method": "Our harmonic sums over the same r²SCAN+rVV10 modes of our DFT code, at constant volume.", "known_error": "They weren't checked against measurements. They leave out anharmonicity, expansion, the glass transition and the configurational entropy.", "heat_capacity_j_per_g_k": {"100 K": 0.17, "150 K": 0.25, "200 K": 0.311, "250 K": 0.357, "300 K": 0.389, "400 K": 0.431, "500 K": 0.455, "600 K": 0.469}, "vibrational_entropy_at_300_k_j_per_k_and_mole_of_atoms": 21.5, "zero_point_energy_mev_per_atom": 65.3}, "vibrations": {"method": "Our sums over the same harmonic r²SCAN+rVV10 modes and Allen–Feldman diffusivities of our DFT code, with the cells pooled. A participation ratio is 1 where all atoms share a mode's energy equally.", "known_error": "They weren't checked against measurements. In four cells of various glasses, VASP's wavenumbers agreed within about 5 cm⁻¹ (root mean square). So small a cell describes the lowest band poorly, and overstates a localised mode's participation ratio.", "columns": ["per cent of the modes", "their mean diffusivity in mm²/s", "per cent of the conductivity at 300 K", "their mean participation ratio at Γ", "per cent of the infrared intensity at Γ, by the Born charges of every cell"], "by_wavenumber_per_cm": {"0 to 50": [3.4, 0.526, 6.8, 0.12, 0.3], "50 to 100": [9.6, 0.299, 10.9, 0.16, 1.7], "100 to 150": [8.2, 0.327, 10.0, 0.36, 4.0], "150 to 200": [8.2, 0.361, 10.7, 0.43, 4.5], "200 to 250": [8.6, 0.366, 11.0, 0.41, 5.9], "250 to 300": [8.5, 0.38, 10.7, 0.41, 8.8], "300 to 350": [7.9, 0.358, 8.9, 0.42, 8.9], "350 to 400": [7.5, 0.334, 7.4, 0.39, 8.7], "400 to 450": [7.2, 0.29, 5.7, 0.35, 10.2], "450 to 500": [6.1, 0.271, 4.2, 0.31, 9.6], "500 to 550": [5.2, 0.283, 3.4, 0.29, 8.9], "550 to 600": [4.6, 0.306, 3.0, 0.29, 8.8], "600 to 650": [3.9, 0.323, 2.4, 0.29, 7.2], "650 to 700": [2.8, 0.361, 1.7, 0.28, 4.7], "700 to 750": [2.5, 0.359, 1.4, 0.25, 2.3], "750 to 800": [2.7, 0.281, 1.0, 0.21, 2.8], "800 to 850": [2.1, 0.21, 0.5, 0.13, 1.5], "850 to 900": [0.9, 0.177, 0.2, 0.08, 1.1], "900 to 950": [0.1, 0.084, 0.0, 0.06, 0.1]}}, "dielectric_response": {"method": "Perturbation theory in r²SCAN+rVV10 by our DFT code, on a shifted 2×2×2 mesh, with the ions' part from the harmonic modes at Γ. One soft mode can dominate that part in a cell, so these are medians over every cell.", "known_error": "These weren't themselves checked against measurements. In 356 oxide cells both constants were a median 2% above those of a method in VASP, whose static constant erred by about 25% against measured oxides. That one was 1.6 to 1.8 times too high for five of nine films with much La or Zr, and only 0.4 to 0.6 of the four highest measured constants, those of Nb₂O₅, SrTa₂O₆, LaLuO₃ and a bismuth borate.", "electronic_dielectric_constant": 5.51, "static_dielectric_constant": 35.1, "mean_born_charges_e": {"Bi": 4.56, "O": -2.7, "Ti": 5.08}}, "run_times": ["r²SCAN+rVV10 relaxation, perturbation theory with a field and Allen–Feldman sums in our DFT code, 6 runs (101 to 104 atoms): 649 to 851 s each on 16 vCPUs (AMD EPYC)."]}